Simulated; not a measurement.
{"formula": "Fr3K(SeO3)2", "space_group": "P-3m1", "property": "spin–orbit splittings at the band edges", "method": {"name": "r²SCAN with spin–orbit coupling", "program": "dft", "known_error": "In our tests on 11 semiconductors with no atom heavier than tellurium, r²SCAN's split-off energies were typically 5% under the measured ones (in Carrier and Wei, arXiv:cond-mat/0403409), while its gaps are usually too narrow, and its spin splittings have had only one test against measurement (Sakano et al., arXiv:1205.3005)."}, "notes": ["The bands, and so the gap, were made self-consistent with spin–orbit coupling, with no atom moved.", "The crystal has an inversion, which with time reversal keeps every level twofold, so no band's spins are split.", "The remaining notes are on the crystal's structure and ground state.", "Nearly all the compounds of Fr from which the hull is built are copies of like elements' compounds, so a missing competing phase is likelier than usual.", "The gap in r²SCAN is typically 20 to 30% too narrow, by our tests."], "structure": {"cell": {"a": 6.51, "c": 7.985}, "sites": [["Fr", "1a", 0, 0, 0], ["Fr", "2d", "1/3", "2/3", 0.3396], ["K", "1b", 0, 0, 0.5], ["Se", "2d", "1/3", "2/3", 0.7981], ["O", "6i", 0.1964, 0.8036, 0.7095]], "relaxed_in": "r²SCAN", "starting_structure": "a guess, made by putting other elements into another crystal's structure, with its cell estimated from like compounds, by learned potentials and a fit to DFT's volumes"}, "values": {"r²SCAN_gap_without_the_coupling_eV": 4.53, "r²SCAN_gap_with_the_coupling_eV": 4.51, "valence_top_at": "L", "conduction_bottom_at": "K", "valence_spin_splitting_meV": 0, "valence_spin_splitting_coefficient_α_eV_Å": 0, "conduction_spin_splitting_meV": 0, "conduction_spin_splitting_coefficient_α_eV_Å": 0}, "ground_state": {"method": "r²SCAN", "program": "dft", "energy_above_hull_meV_per_atom": 0, "magnetic_order": "none"}, "notes_on_the_results": {"notes": ["Without the coupling, neither edge is a threefold level that lies clear of the other bands, so no split-off energy is given."]}, "run_times": {"this_property": ["r²SCAN+SOC single point with band energies (12 atoms, 36 k-points, with a search for the band edges over many further k-points): 5.5 min on 16 vCPUs (Intel Xeon)."]}}